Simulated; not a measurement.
{"formula": "RbSH", "space_group": "P2_1/m", "property": "infrared spectrum", "method": {"name": "r²SCAN+rVV10, from the harmonic vibrations at Γ and the Born charges, with the response to a field in r²SCAN", "program": "dft", "known_error": "In our tests of r²SCAN on 200 measured infrared and Raman lines of 41 crystals, half of the frequencies were within 1.6% and nine in ten within 7%, soft ones worst, but no intensity was compared with a measurement."}, "notes": ["By symmetry, the optical modes are 6Ag + 3Bg, seen in Raman spectra alone; and 2Au + 4Bu, seen in infrared spectra alone.", "Only a few kinds of bond are examined in naming a mode's motion, so it may also stretch others.", "The lines are at their harmonic, transverse frequencies. Stability away from Γ wasn't calculated. Intensities are areas, averaged over directions and for a mole of the formula as it's written. A relative one has the largest as 100, and is null where symmetry forbids the line. Brackets give the direction of the field that is absorbed. Only the main shares of the kinetic energy are given.", "Harmonic stretches of bonds to H lie several per cent above the real ones.", "The remaining notes are on the crystal's structure and ground state.", "A real form can lie above another if it is made at high pressure or temperature. DFT can also misrank two forms, as r²SCAN puts rutile above anatase, and hcp Co above bcc.", "The gap in r²SCAN+rVV10 is typically 20 to 30% too narrow, by our tests."], "caution": "Some of these results are doubtful; see the notes after them.", "structure": {"cell": {"a": 4.498, "b": 5.12, "c": 6.825, "beta": 102.24}, "sites": [["Rb", "2e", 0.2329, 0.25, 0.2619], ["H", "2e", 0.5278, 0.25, 0.8985], ["S", "2e", 0.2644, 0.25, 0.761]], "relaxed_in": "r²SCAN+rVV10", "starting_structure": "a calculated one from the Materials Project"}, "values": {"infrared_active_lines": 6, "strongest_line_cm-1": 122, "its_intensity_km_per_mol": 68.0, "total_intensity_km_per_mol": 196, "highest_polar_longitudinal_frequency_cm-1": 2644, "lines": [{"frequency_cm-1": 35, "symmetry": "Bg", "relative_intensity": null, "raman_active": true, "kinetic_energy": "Rb 73%, S 26%"}, {"frequency_cm-1": 44, "symmetry": "Ag", "relative_intensity": null, "raman_active": true, "kinetic_energy": "Rb 81%, S 19%"}, {"frequency_cm-1": 72, "symmetry": "Ag", "relative_intensity": null, "raman_active": true, "kinetic_energy": "Rb 87%"}, {"frequency_cm-1": 104, "symmetry": "Bu (⊥ b)", "relative_intensity": 73, "raman_active": false, "kinetic_energy": "S 70%, Rb 28%", "motion": "shifts SH groups"}, {"frequency_cm-1": 120, "symmetry": "Ag", "relative_intensity": null, "raman_active": true, "kinetic_energy": "S 79%, Rb 19%", "motion": "shifts SH groups"}, {"frequency_cm-1": 122, "symmetry": "Au (∥ b)", "relative_intensity": 100, "raman_active": false, "kinetic_energy": "S 73%, Rb 26%", "motion": "shifts SH groups"}, {"frequency_cm-1": 128, "symmetry": "Bu (⊥ b)", "relative_intensity": 86, "raman_active": false, "kinetic_energy": "S 72%, Rb 28%", "motion": "shifts SH groups"}, {"frequency_cm-1": 133, "symmetry": "Ag", "relative_intensity": null, "raman_active": true, "kinetic_energy": "S 86%", "motion": "shifts SH groups"}, {"frequency_cm-1": 134, "symmetry": "Bg", "relative_intensity": null, "raman_active": true, "kinetic_energy": "S 73%, Rb 27%", "motion": "shifts SH groups"}, {"frequency_cm-1": 269, "symmetry": "Au (∥ b)", "relative_intensity": 12, "raman_active": false, "kinetic_energy": "H 98%", "motion": "turns SH groups"}, {"frequency_cm-1": 379, "symmetry": "Bg", "relative_intensity": null, "raman_active": true, "kinetic_energy": "H 98%", "motion": "turns SH groups"}, {"frequency_cm-1": 392, "symmetry": "Ag", "relative_intensity": null, "raman_active": true, "kinetic_energy": "H 100%", "motion": "turns SH groups"}, {"frequency_cm-1": 416, "symmetry": "Bu (⊥ b)", "relative_intensity": 8, "raman_active": false, "kinetic_energy": "H 99%", "motion": "turns SH groups"}, {"frequency_cm-1": 2644, "symmetry": "Bu (⊥ b)", "relative_intensity": 8, "raman_active": false, "kinetic_energy": "H 97%", "motion": "stretches S–H"}, {"frequency_cm-1": 2647, "symmetry": "Ag", "relative_intensity": null, "raman_active": true, "kinetic_energy": "H 97%", "motion": "stretches S–H"}]}, "ground_state": {"method": "r²SCAN+rVV10", "program": "dft", "energy_above_hull_meV_per_atom": 13, "magnetic_order": "none"}, "notes_on_the_results": {"notes": ["The second strongest line, at 128 cm⁻¹, is 86% as strong as the strongest, so a small error could make them change places.", "The Born charges, as means over directions and each element's atoms, are 1.13 for Rb, 0.03 for H and −1.15 for S.", "The remaining notes are on the crystal's structure and ground state.", "The crystal lies 13 meV per atom above another structure of this formula, one built by analogy with a form of CsHS, in space group I4/m."]}, "run_times": {"this_property": ["r²SCAN+rVV10 finite-difference Γ-point phonons with their ground state (6 atoms, 60 k-points): 18 s on 16 vCPUs (AMD EPYC).", "r²SCAN DFPT permittivity and Born charges with their ground state (6 atoms, 60 k-points, further k-points of its own for the field's response): 10 s on 16 vCPUs (AMD EPYC).", "Together these used 7.5 vCPU-minutes."]}}